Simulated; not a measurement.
{"formula": "VCr3Ni12", "space_group": "P4/mmm", "property": "magnetic ground state among collinear orders", "method": {"name": "r²SCAN", "program": "dft", "known_error": "On metals of V to Ni other than oxides and halides in our tests, it told rightly whether a magnet has a net moment or is an antiferromagnet in 82 of 96, made strong magnets' net moments 14% too large on average, and gave moments to 13 of 22 that have no magnetic order. Its competing phases and elements may have used any of our builds. Put on one zero, their energies agreed within 0.13 meV per atom in nine of ten, but about one magnetic run in fifty ended in another state."}, "notes": ["The moments are spins alone, and a site's is that within a sphere whose radius is about 0.4 of its atom's shortest bond.", "A label such as Cr1 counts that element's sites, in the structure's order.", "The polarisation is averaged over about 0.1 eV.", "Moments that are too large can reverse the polarisation's sign, as they do in iron.", "r²SCAN puts the magnetic metals Cr, Fe and Co too low in energy beside many of their compounds, so one that has been made can seem unstable, most of all where that element is among its competing phases.", "In our tests r²SCAN made most magnetic metals' net moments too large, a few by over half. A weak moment can be several times too large, and even a large one may not be real."], "caution": "Some of these results are doubtful; see the notes after them.", "structure": {"cell": {"a": 3.53, "c": 14.098}, "sites": [["V", "1a", 0, 0, 0], ["Cr", "1b", 0, 0, 0.5], ["Cr", "2g", 0, 0, 0.2515], ["Ni", "1c", 0.5, 0.5, 0], ["Ni", "1d", 0.5, 0.5, 0.5], ["Ni", "2h", 0.5, 0.5, 0.2479], ["Ni", "4i", 0, 0.5, 0.1214], ["Ni", "4i", 0, 0.5, 0.3747]], "relaxed_in": "r²SCAN", "starting_structure": "a calculated one from the Alexandria database"}, "values": {"magnetic_order": "ferromagnetic", "kind_of_order_is_decided_in_this_method": true, "net_moment_μB_per_formula_unit": 7.64, "magnetisation_T": 0.51, "site_moments_μB": {"V": 0.24, "Cr1": 2.59, "Cr2": 2.66, "Ni1": -0.04, "Ni2": -0.16, "Ni3": -0.08, "Ni5": -0.17}, "spin_polarisation_at_fermi_level_percent": 87, "list_of_orders": [{"order": "parallel spins", "energy_meV_per_magnetic_atom": 0}, {"order": "spins opposed in none of the Cr1–Cr2 pairs at 3.50 Å, none of the Cr1–Cr1 pairs at 3.53 Å and all of the Cr2–Cr2 pairs at 7.09 Å", "energy_meV_per_magnetic_atom": 12.2}, {"order": "spins opposed in all of the Cr1–Cr2 pairs at 3.50 Å, all of the Cr1–Cr1 pairs at 3.53 Å and none of the Cr2–Cr2 pairs at 7.09 Å", "energy_meV_per_magnetic_atom": 34}]}, "ground_state": {"method": "r²SCAN", "program": "dft", "energy_above_hull_meV_per_atom": 20}, "notes_on_the_results": {"notes": ["By their coarse meshes of k-points, the list's energies can be several meV off.", "This is the lowest state found from 14 collinear starts. The list's distances and energies, per Cr, are from rougher runs with fewer k-points, on the structure relaxed from parallel spins. With the full k-points, and relaxed only where that promised a gain, the best other state lies 9.8 meV per Cr higher. The list leaves out further states, from +37 up."]}}